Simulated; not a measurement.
{"formula": "VFe11Si4", "space_group": "R-3m", "property": "relaxed structure and formation energy", "method": {"name": "r²SCAN", "program": "dft", "known_error": "On magnetic metals in our tests, it missed measured formation enthalpies by 0.08 eV per atom and volumes by 2% on average. Its competing phases and elements may have used any of our builds. Put on one zero, their energies agreed within 0.13 meV per atom in nine of ten, but about one magnetic run in fifty ended in another state."}, "notes": ["A learned potential took the relaxation's first steps, and DFT finished it. No distortion of lower symmetry was looked for, except any that an order of spins or orbitals brings, so the crystal may be unstable against one.", "The hull is built from a list of measured and predicted phases of these elements, in the same method. Most of those were relaxed by a learned potential and then loosely by DFT, which in a few left the potential's cell as it was.", "In our tests the cohesive energies of 22 transition metals missed by 0.4 eV per atom on average, and a compound carries its elements' errors in proportion.", "The states at the Fermi level are averaged over about 0.1 eV.", "A label such as Fe1 counts that element's sites, in the structure's order.", "The formation energy is relative to bcc V, ferromagnetic bcc Fe and diamond Si.", "Our list of phases has no other structure of this formula, so none was compared.", "r²SCAN puts the magnetic metals Cr, Fe and Co too low in energy beside many of their compounds, so one that has been made can seem unstable, most of all where that element is among its competing phases. In our tests, the formation energies of CoSb, Co₂P, Zr₂Co, HfCo₂, FeGe, FeSi and Cr₃Si lay about 0.1 to 0.2 eV per atom above measured ones, but those of Pt's alloys with Cr or Fe (CrPt₃, FePt, FePt₃ and Fe₃Pt) lay about as far below.", "r²SCAN can give a metal moments that are too large, or that the real one lacks, and can choose the wrong order."], "values": {"formation_energy_eV_per_atom": -0.237, "energy_above_hull_meV_per_atom": 17, "cohesive_energy_eV_per_atom": 4.9, "band_gap_eV": 0.0, "states_at_fermi_level_per_eV_per_atom": 0.57, "unenhanced_sommerfeld_coefficient_mJ_per_K2_per_mol_of_atoms": 1.35, "density_g_per_cm3": 7.28, "volume_Å3_per_atom": 11.08, "magnetic_order": "antiferromagnetic", "kind_of_order_is_decided_in_this_method": true, "net_moment_μB_per_formula_unit": 0.0, "dimensions_of_bonding": 3, "is_polar": false, "nearest_neighbours_Å": {"Fe–Si": 2.38, "Fe–Fe": 2.41, "V–Fe": 2.42}, "neighbours": {"V": "8 Fe at 2.42 Å and 6 Si at 2.80 Å", "Fe1 and Fe4": "8 Fe at 2.41 to 2.46 Å and 6 Si at 2.81 to 2.82 Å", "Fe2": "1 V at 2.42 Å, 9 Fe (3 at 2.44, 3 at 2.80 and 3 at 2.82 Å) and 4 Si at 2.44 Å", "Fe3 and Fe6": "10 Fe (4 at 2.41 to 2.44 and 6 at 2.80 to 2.83 Å) and 4 Si at 2.43 to 2.44 Å", "Fe5": "4 Si (1 at 2.38 and 3 at 2.44 Å), 3 V at 2.42 Å and 7 Fe (1 at 2.46, 3 at 2.77 and 3 at 2.82 Å)", "Si1": "14 Fe (3 at 2.43, 5 at 2.44 and 6 at 2.81 Å)", "Si2": "11 Fe (8 at 2.38 to 2.44 and 3 at 2.82 Å) and 3 V at 2.80 Å"}, "shortest_distances_of_other_pairs_Å": {"Si–Si": 3.94, "V–V": 3.98}, "lowest_mixture_of_other_formulas": [{"formula": "Fe3Si", "space_group": "Pm-3n", "share_of_atoms": 0.75, "formation_energy_eV_per_atom": -0.217, "structure_is_from": "our own calculations"}, {"formula": "Fe2VSi", "space_group": "Fm-3m", "share_of_atoms": 0.25, "formation_energy_eV_per_atom": -0.363, "structure_is_from": "the Materials Project"}], "energy_above_that_mixture_meV_per_atom": 17}, "structure": {"cell": {"a": 3.975, "c": 38.851}, "sites": [["V", "3a", 0, 0, 0], ["Fe", "3b", 0, 0, 0.5], ["Fe", "6c", 0, 0, 0.0623], ["Fe", "6c", 0, 0, 0.1879], ["Fe", "6c", 0, 0, 0.25], ["Fe", "6c", 0, 0, 0.3134], ["Fe", "6c", 0, 0, 0.4371], ["Si", "6c", 0, 0, 0.1252], ["Si", "6c", 0, 0, 0.3746]], "relaxed_in": "r²SCAN", "before_relaxation": {"source": "a guess, made by putting other elements into another crystal's structure, and relaxing or resizing it with learned potentials", "space_group": "R-3m", "cell": {"a": 3.952, "c": 38.737}, "sites": [["V", "3a", 0, 0, 0], ["Fe", "3b", 0, 0, 0.5], ["Fe", "6c", 0, 0, 0.0613], ["Fe", "6c", 0, 0, 0.1876], ["Fe", "6c", 0, 0, 0.2495], ["Fe", "6c", 0, 0, 0.3134], ["Fe", "6c", 0, 0, 0.4371], ["Si", "6c", 0, 0, 0.1243], ["Si", "6c", 0, 0, 0.3751]]}}, "notes_on_the_results": {"notes": ["The Fe₃Si in the mixture lies 15 meV per atom below a measured form, which is in space group Fm-3m (COD 9015475).", "The relaxed crystal is itself among the listed phases, one built by analogy with a form of CrFe₁₁Si₄."]}, "run_times": {"relaxation_and_ground_state": ["The learned potential PET-OMat, first guess at the structure, which DFT may not use (16 atoms): 10 s on 4 vCPUs (AMD EPYC).", "r²SCAN single point (16 atoms, 64 k-points, spin-polarised): 2.8 min on 4 vCPUs (AMD EPYC).", "r²SCAN single point (16 atoms, 256 k-points, spin-polarised, light settings): 34 s on 16 vCPUs (AMD EPYC).", "r²SCAN relaxation, 6 runs (spin-polarised): from 20 s (16 atoms, 256 k-points, 7 steps) to 1.9 min (32 atoms, 120 k-points, 8 steps) on 16 vCPUs (AMD EPYC), summing to 5.6 min.", "r²SCAN single point, 2 runs (16 atoms): 13 s (256 k-points, light settings) and 17 s (64 k-points, spin-polarised) on 4 vCPUs (AMD EPYC).", "r²SCAN single point, 61 runs (spin-polarised): from 9 s (16 atoms, 256 k-points, light settings) to 1.9 min (64 atoms, 100 k-points, light settings) on 16 vCPUs (AMD EPYC), summing to 29 min.", "r²SCAN single point with band energies (32 atoms, 784 k-points, bands at 72 k-points, spin-polarised): 2.2 min on 16 vCPUs (AMD EPYC).", "Together these used 10 vCPU-hours."]}}